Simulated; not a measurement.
{"series": "A molecule breaks one of a surface atom's bonds (the etchant: NH₃; the proton's relay: none; the surface: Ge(100)-(2×1), with one X on each dimer atom; the site: 1; the bond: to X; the atom's end groups: X; the atom's bonds to the solid: 3)", "what_changes": "the halogen X", "about": "These values are gathered from the members' own records, and the series may have further members that aren't given here. A pair of members is compared in the methods that have both. The methods disagree on it if two put it in opposite orders, each by more than any stated margin, and it's otherwise too close to tell if one is within that margin. Signs are counted likewise. A percentage is null where the mean size is within the margin. Agreement between methods doesn't show that they're right.", "quantities": [{"quantity": "the barrier from the lowest earlier minimum on the surface to the saddle, in eV", "methods_and_checks": ["Plane-wave PAW DFT on slabs in VASP 6.6.1, with no zero-point terms. A learned potential proposed the structures, r²SCAN+rVV10 converged them, and any other method is a single point on those. Where 17 saddles from the same search were set against experiments, mostly for small molecules on silicon and metals, r²SCAN+rVV10's energy from the gas was off by 0.38 eV on average (70% of their mean size), and too low in 16. Against seven measured activation energies of eliminations from silanes, halodisilanes and germanes in the gas, r²SCAN+rVV10 with zero-point terms was off by 0.18 eV on average (8%), and missed our mark on the changes between like reactions (0.28 eV off, or about 100% of their mean size). On those molecules ωB97M-V (7%) and CCSD(T) (5%) met our marks. The highest step of one atom's removal didn't predict the measured activation energies of eight whole etches of Si and SiO₂, and missed our mark. Three of those, all by halogens or their atoms, had a stage for which no path to a stable product was found, and the other five were off by 0.8 eV on average (about 80%). These checks, and any counts of repeated searches, are from calculations in our DFT code, another code. The quickest 26 of 28 steps that were searched afresh in both codes had the same sort of outcome, though in one a search found only a part of the path. Their r²SCAN+rVV10 barriers and other energies differed by a mean 0.018 eV (under 2%), and by at most 0.05 eV but for two reaction energies (0.13 and 0.28 eV), whose searches probably found different products. The other 2 weren't compared. RPBE has no dispersion term, so can put a state that dispersion binds, as it does a large adsorbed molecule, far too high. The methods' agreement is therefore also counted without it. A value “on a cluster” is a hybrid's on the slab, corrected to the named method on a cluster that is cut from it, and so isn't independent of that hybrid's."], "members": [{"member": "F", "note": "Its own record lists a doubt.", "r²SCAN+rVV10": 0.45, "HSE06-D3(BJ)": 0.41, "rev-vdW-DF2": 0.49, "RPBE": 0.44, "ωB97M-V on a cluster": 0.38}, {"member": "Cl", "note": "Its own record lists a doubt. Its saddle is very loose, or another motion's.", "r²SCAN+rVV10": 0.85, "HSE06-D3(BJ)": 0.84, "rev-vdW-DF2": 0.92, "RPBE": 0.52, "ωB97M-V on a cluster": 0.91}, {"member": "Br", "note": "The path rises with no saddle."}, {"member": "I", "note": "Only a part of the step has a saddle."}], "agreement": {"margin": 0.03, "all methods but RPBE and ωB97M-V on a cluster": {"on_each_member's_sign": {"agree": 2, "disagree": 0}, "on_each_pair's_order": {"agree": 1, "disagree": 0}}, "all methods": {"on_each_member's_sign": {"agree": 2, "disagree": 0}, "on_each_pair's_order": {"agree": 1, "disagree": 0}}, "HSE06-D3(BJ) against r²SCAN+rVV10": {"on_each_member's_sign": {"agree": 2, "disagree": 0}, "on_each_pair's_order": {"agree": 1, "disagree": 0}, "mean_difference": -0.025, "mean_absolute_difference_as_percent_of_the_mean_size": 3.8, "mean_absolute_difference_in_changes_between_members_as_percent_of_their_mean_size": 7.5}, "rev-vdW-DF2 against r²SCAN+rVV10": {"on_each_member's_sign": {"agree": 2, "disagree": 0}, "on_each_pair's_order": {"agree": 1, "disagree": 0}, "mean_difference": 0.055, "mean_absolute_difference_as_percent_of_the_mean_size": 8.5, "mean_absolute_difference_in_changes_between_members_as_percent_of_their_mean_size": 7.5}, "RPBE against r²SCAN+rVV10": {"on_each_member's_sign": {"agree": 2, "disagree": 0}, "on_each_pair's_order": {"agree": 1, "disagree": 0}, "mean_difference": -0.17, "mean_absolute_difference_as_percent_of_the_mean_size": 26.2, "mean_absolute_difference_in_changes_between_members_as_percent_of_their_mean_size": 80.0}, "ωB97M-V on a cluster against r²SCAN+rVV10": {"on_each_member's_sign": {"agree": 2, "disagree": 0}, "on_each_pair's_order": {"agree": 1, "disagree": 0}, "mean_difference": -0.005, "mean_absolute_difference_as_percent_of_the_mean_size": 10.0, "mean_absolute_difference_in_changes_between_members_as_percent_of_their_mean_size": 32.5}}}, {"quantity": "the largest rise on the whole way from the reactants to the products, any desorption included, in eV", "methods_and_checks": ["Plane-wave PAW DFT on slabs in VASP 6.6.1, with no zero-point terms. A learned potential proposed the structures, r²SCAN+rVV10 converged them, and any other method is a single point on those. Where 17 saddles from the same search were set against experiments, mostly for small molecules on silicon and metals, r²SCAN+rVV10's energy from the gas was off by 0.38 eV on average (70% of their mean size), and too low in 16. Against seven measured activation energies of eliminations from silanes, halodisilanes and germanes in the gas, r²SCAN+rVV10 with zero-point terms was off by 0.18 eV on average (8%), and missed our mark on the changes between like reactions (0.28 eV off, or about 100% of their mean size). On those molecules ωB97M-V (7%) and CCSD(T) (5%) met our marks. The highest step of one atom's removal didn't predict the measured activation energies of eight whole etches of Si and SiO₂, and missed our mark. Three of those, all by halogens or their atoms, had a stage for which no path to a stable product was found, and the other five were off by 0.8 eV on average (about 80%). These checks, and any counts of repeated searches, are from calculations in our DFT code, another code. The quickest 26 of 28 steps that were searched afresh in both codes had the same sort of outcome, though in one a search found only a part of the path. Their r²SCAN+rVV10 barriers and other energies differed by a mean 0.018 eV (under 2%), and by at most 0.05 eV but for two reaction energies (0.13 and 0.28 eV), whose searches probably found different products. The other 2 weren't compared. RPBE has no dispersion term, so can put a state that dispersion binds, as it does a large adsorbed molecule, far too high. The methods' agreement is therefore also counted without it. A value “on a cluster” is a hybrid's on the slab, corrected to the named method on a cluster that is cut from it, and so isn't independent of that hybrid's."], "members": [{"member": "F", "note": "Its own record lists a doubt.", "r²SCAN+rVV10": 1.18, "HSE06-D3(BJ)": 0.95, "rev-vdW-DF2": 1.14, "RPBE": 0.64, "ωB97M-V on a cluster": 0.96}, {"member": "Cl", "note": "Its own record lists a doubt.", "r²SCAN+rVV10": 1.03, "HSE06-D3(BJ)": 1.02, "rev-vdW-DF2": 1.05, "RPBE": 0.9, "ωB97M-V on a cluster": 0.96}, {"member": "Br", "note": "No saddle was found. Its own record lists a doubt. Its path starts with one bond already parted, for which no saddle was located.", "r²SCAN+rVV10": 0.98, "CCSD(T) on a cluster": 0.89, "HSE06-D3(BJ)": 1.1, "rev-vdW-DF2": 1.03, "RPBE": 0.75, "ωB97M-V on a cluster": 1.0}, {"member": "I", "note": "Its own record lists a doubt.", "r²SCAN+rVV10": 1.06, "CCSD(T) on a cluster": 1.13, "HSE06-D3(BJ)": 1.25, "rev-vdW-DF2": 1.11, "RPBE": 1.18, "ωB97M-V on a cluster": 1.15}], "agreement": {"margin": 0.03, "all methods but RPBE and ωB97M-V on a cluster and CCSD(T) on a cluster": {"on_each_member's_sign": {"agree": 4, "disagree": 0}, "on_each_pair's_order": {"agree": 1, "disagree": 4, "too_close_to_tell": 1}}, "all methods": {"on_each_member's_sign": {"agree": 4, "disagree": 0}, "on_each_pair's_order": {"agree": 1, "disagree": 4, "too_close_to_tell": 1}}, "HSE06-D3(BJ) against r²SCAN+rVV10": {"on_each_member's_sign": {"agree": 4, "disagree": 0}, "on_each_pair's_order": {"agree": 1, "disagree": 4, "too_close_to_tell": 1}, "mean_difference": 0.0175, "mean_absolute_difference_as_percent_of_the_mean_size": 12.9, "mean_absolute_difference_in_changes_between_members_as_percent_of_their_mean_size": 220.6}, "rev-vdW-DF2 against r²SCAN+rVV10": {"on_each_member's_sign": {"agree": 4, "disagree": 0}, "on_each_pair's_order": {"agree": 3, "disagree": 0, "too_close_to_tell": 3}, "mean_difference": 0.02, "mean_absolute_difference_as_percent_of_the_mean_size": 3.8, "mean_absolute_difference_in_changes_between_members_as_percent_of_their_mean_size": 47.6}, "RPBE against r²SCAN+rVV10": {"on_each_member's_sign": {"agree": 4, "disagree": 0}, "on_each_pair's_order": {"agree": 2, "disagree": 3, "too_close_to_tell": 1}, "mean_difference": -0.195, "mean_absolute_difference_as_percent_of_the_mean_size": 24.0, "mean_absolute_difference_in_changes_between_members_as_percent_of_their_mean_size": 330.2}, "ωB97M-V on a cluster against r²SCAN+rVV10": {"on_each_member's_sign": {"agree": 4, "disagree": 0}, "on_each_pair's_order": {"agree": 1, "disagree": 3, "too_close_to_tell": 2}, "mean_difference": -0.045, "mean_absolute_difference_as_percent_of_the_mean_size": 9.4, "mean_absolute_difference_in_changes_between_members_as_percent_of_their_mean_size": 161.9}, "CCSD(T) on a cluster against r²SCAN+rVV10": {"on_each_member's_sign": {"agree": 2, "disagree": 0}, "on_each_pair's_order": {"agree": 1, "disagree": 0}, "mean_difference": -0.01, "mean_absolute_difference_as_percent_of_the_mean_size": 7.8, "mean_absolute_difference_in_changes_between_members_as_percent_of_their_mean_size": 200.0}}}, {"quantity": "the saddle's energy from the gas, in eV", "methods_and_checks": ["Plane-wave PAW DFT on slabs in VASP 6.6.1, with no zero-point terms. A learned potential proposed the structures, r²SCAN+rVV10 converged them, and any other method is a single point on those. Where 17 saddles from the same search were set against experiments, mostly for small molecules on silicon and metals, r²SCAN+rVV10's energy from the gas was off by 0.38 eV on average (70% of their mean size), and too low in 16. Against seven measured activation energies of eliminations from silanes, halodisilanes and germanes in the gas, r²SCAN+rVV10 with zero-point terms was off by 0.18 eV on average (8%), and missed our mark on the changes between like reactions (0.28 eV off, or about 100% of their mean size). On those molecules ωB97M-V (7%) and CCSD(T) (5%) met our marks. The highest step of one atom's removal didn't predict the measured activation energies of eight whole etches of Si and SiO₂, and missed our mark. Three of those, all by halogens or their atoms, had a stage for which no path to a stable product was found, and the other five were off by 0.8 eV on average (about 80%). These checks, and any counts of repeated searches, are from calculations in our DFT code, another code. The quickest 26 of 28 steps that were searched afresh in both codes had the same sort of outcome, though in one a search found only a part of the path. Their r²SCAN+rVV10 barriers and other energies differed by a mean 0.018 eV (under 2%), and by at most 0.05 eV but for two reaction energies (0.13 and 0.28 eV), whose searches probably found different products. The other 2 weren't compared. RPBE has no dispersion term, so can put a state that dispersion binds, as it does a large adsorbed molecule, far too high. The methods' agreement is therefore also counted without it. A value “on a cluster” is a hybrid's on the slab, corrected to the named method on a cluster that is cut from it, and so isn't independent of that hybrid's."], "members": [{"member": "F", "note": "Its own record lists a doubt.", "r²SCAN+rVV10": -0.49, "HSE06-D3(BJ)": -0.39, "rev-vdW-DF2": -0.45, "RPBE": 0.12, "ωB97M-V on a cluster": -0.36}, {"member": "Cl", "note": "Its own record lists a doubt. Its saddle is very loose, or another motion's.", "r²SCAN+rVV10": 0.43, "HSE06-D3(BJ)": 0.45, "rev-vdW-DF2": 0.45, "RPBE": 0.9, "ωB97M-V on a cluster": 0.55}, {"member": "Br", "note": "The path rises with no saddle."}, {"member": "I", "note": "Only a part of the step has a saddle."}], "agreement": {"margin": 0.03, "all methods but RPBE and ωB97M-V on a cluster": {"on_each_member's_sign": {"agree": 2, "disagree": 0}, "on_each_pair's_order": {"agree": 1, "disagree": 0}}, "all methods": {"on_each_member's_sign": {"agree": 1, "disagree": 1}, "on_each_pair's_order": {"agree": 1, "disagree": 0}}, "HSE06-D3(BJ) against r²SCAN+rVV10": {"on_each_member's_sign": {"agree": 2, "disagree": 0}, "on_each_pair's_order": {"agree": 1, "disagree": 0}, "mean_difference": 0.06, "mean_absolute_difference_as_percent_of_the_mean_size": 13.0, "mean_absolute_difference_in_changes_between_members_as_percent_of_their_mean_size": 8.7}, "rev-vdW-DF2 against r²SCAN+rVV10": {"on_each_member's_sign": {"agree": 2, "disagree": 0}, "on_each_pair's_order": {"agree": 1, "disagree": 0}, "mean_difference": 0.03, "mean_absolute_difference_as_percent_of_the_mean_size": 6.5, "mean_absolute_difference_in_changes_between_members_as_percent_of_their_mean_size": 2.2}, "RPBE against r²SCAN+rVV10": {"on_each_member's_sign": {"agree": 1, "disagree": 1}, "on_each_pair's_order": {"agree": 1, "disagree": 0}, "mean_difference": 0.54, "mean_absolute_difference_as_percent_of_the_mean_size": 117.4, "mean_absolute_difference_in_changes_between_members_as_percent_of_their_mean_size": 15.2}, "ωB97M-V on a cluster against r²SCAN+rVV10": {"on_each_member's_sign": {"agree": 2, "disagree": 0}, "on_each_pair's_order": {"agree": 1, "disagree": 0}, "mean_difference": 0.125, "mean_absolute_difference_as_percent_of_the_mean_size": 27.2, "mean_absolute_difference_in_changes_between_members_as_percent_of_their_mean_size": 1.1}}}, {"quantity": "the adsorption energy, in eV", "methods_and_checks": ["Plane-wave PAW DFT on slabs in VASP 6.6.1, with no zero-point terms. A learned potential proposed the structures, r²SCAN+rVV10 converged them, and any other method is a single point on those. Where 17 saddles from the same search were set against experiments, mostly for small molecules on silicon and metals, r²SCAN+rVV10's energy from the gas was off by 0.38 eV on average (70% of their mean size), and too low in 16. Against seven measured activation energies of eliminations from silanes, halodisilanes and germanes in the gas, r²SCAN+rVV10 with zero-point terms was off by 0.18 eV on average (8%), and missed our mark on the changes between like reactions (0.28 eV off, or about 100% of their mean size). On those molecules ωB97M-V (7%) and CCSD(T) (5%) met our marks. The highest step of one atom's removal didn't predict the measured activation energies of eight whole etches of Si and SiO₂, and missed our mark. Three of those, all by halogens or their atoms, had a stage for which no path to a stable product was found, and the other five were off by 0.8 eV on average (about 80%). These checks, and any counts of repeated searches, are from calculations in our DFT code, another code. The quickest 26 of 28 steps that were searched afresh in both codes had the same sort of outcome, though in one a search found only a part of the path. Their r²SCAN+rVV10 barriers and other energies differed by a mean 0.018 eV (under 2%), and by at most 0.05 eV but for two reaction energies (0.13 and 0.28 eV), whose searches probably found different products. The other 2 weren't compared. RPBE has no dispersion term, so can put a state that dispersion binds, as it does a large adsorbed molecule, far too high. The methods' agreement is therefore also counted without it. A value “on a cluster” is a hybrid's on the slab, corrected to the named method on a cluster that is cut from it, and so isn't independent of that hybrid's."], "members": [{"member": "F", "note": "Its own record lists a doubt.", "r²SCAN+rVV10": -0.94, "HSE06-D3(BJ)": -0.8, "rev-vdW-DF2": -0.94, "RPBE": -0.32, "ωB97M-V on a cluster": -0.75}, {"member": "Cl", "note": "Its own record lists a doubt.", "r²SCAN+rVV10": -0.42, "HSE06-D3(BJ)": -0.39, "rev-vdW-DF2": -0.46, "RPBE": 0.38, "ωB97M-V on a cluster": -0.37}, {"member": "Br", "note": "Its own record lists a doubt. Its path starts with one bond already parted, for which no saddle was located.", "r²SCAN+rVV10": -0.2, "CCSD(T) on a cluster": -0.12, "HSE06-D3(BJ)": -0.22, "rev-vdW-DF2": -0.25, "RPBE": 0.66, "ωB97M-V on a cluster": -0.19}, {"member": "I", "note": "Its own record lists a doubt.", "r²SCAN+rVV10": -0.21, "CCSD(T) on a cluster": -0.2, "HSE06-D3(BJ)": -0.21, "rev-vdW-DF2": -0.19, "RPBE": 0.06, "ωB97M-V on a cluster": -0.2}], "agreement": {"margin": 0.03, "all methods but RPBE and ωB97M-V on a cluster and CCSD(T) on a cluster": {"on_each_member's_sign": {"agree": 4, "disagree": 0}, "on_each_pair's_order": {"agree": 5, "disagree": 0, "too_close_to_tell": 1}}, "all methods": {"on_each_member's_sign": {"agree": 1, "disagree": 3}, "on_each_pair's_order": {"agree": 4, "disagree": 2}}, "HSE06-D3(BJ) against r²SCAN+rVV10": {"on_each_member's_sign": {"agree": 4, "disagree": 0}, "on_each_pair's_order": {"agree": 5, "disagree": 0, "too_close_to_tell": 1}, "mean_difference": 0.0375, "mean_absolute_difference_as_percent_of_the_mean_size": 10.7, "mean_absolute_difference_in_changes_between_members_as_percent_of_their_mean_size": 21.0}, "rev-vdW-DF2 against r²SCAN+rVV10": {"on_each_member's_sign": {"agree": 4, "disagree": 0}, "on_each_pair's_order": {"agree": 5, "disagree": 0, "too_close_to_tell": 1}, "mean_difference": -0.0175, "mean_absolute_difference_as_percent_of_the_mean_size": 6.2, "mean_absolute_difference_in_changes_between_members_as_percent_of_their_mean_size": 10.3}, "RPBE against r²SCAN+rVV10": {"on_each_member's_sign": {"agree": 1, "disagree": 3}, "on_each_pair's_order": {"agree": 4, "disagree": 1, "too_close_to_tell": 1}, "mean_difference": 0.637, "mean_absolute_difference_as_percent_of_the_mean_size": 144.1, "mean_absolute_difference_in_changes_between_members_as_percent_of_their_mean_size": 80.2}, "ωB97M-V on a cluster against r²SCAN+rVV10": {"on_each_member's_sign": {"agree": 4, "disagree": 0}, "on_each_pair's_order": {"agree": 5, "disagree": 0, "too_close_to_tell": 1}, "mean_difference": 0.065, "mean_absolute_difference_as_percent_of_the_mean_size": 14.7, "mean_absolute_difference_in_changes_between_members_as_percent_of_their_mean_size": 23.9}, "CCSD(T) on a cluster against r²SCAN+rVV10": {"on_each_member's_sign": {"agree": 2, "disagree": 0}, "on_each_pair's_order": {"agree": 0, "disagree": 0, "too_close_to_tell": 1}, "mean_difference": 0.045, "mean_absolute_difference_as_percent_of_the_mean_size": 22.0, "mean_absolute_difference_in_changes_between_members_as_percent_of_their_mean_size": null}}}, {"quantity": "the reaction energy, in eV", "methods_and_checks": ["Plane-wave PAW DFT on slabs in VASP 6.6.1, with no zero-point terms. A learned potential proposed the structures, r²SCAN+rVV10 converged them, and any other method is a single point on those. Where 17 saddles from the same search were set against experiments, mostly for small molecules on silicon and metals, r²SCAN+rVV10's energy from the gas was off by 0.38 eV on average (70% of their mean size), and too low in 16. Against seven measured activation energies of eliminations from silanes, halodisilanes and germanes in the gas, r²SCAN+rVV10 with zero-point terms was off by 0.18 eV on average (8%), and missed our mark on the changes between like reactions (0.28 eV off, or about 100% of their mean size). On those molecules ωB97M-V (7%) and CCSD(T) (5%) met our marks. The highest step of one atom's removal didn't predict the measured activation energies of eight whole etches of Si and SiO₂, and missed our mark. Three of those, all by halogens or their atoms, had a stage for which no path to a stable product was found, and the other five were off by 0.8 eV on average (about 80%). These checks, and any counts of repeated searches, are from calculations in our DFT code, another code. The quickest 26 of 28 steps that were searched afresh in both codes had the same sort of outcome, though in one a search found only a part of the path. Their r²SCAN+rVV10 barriers and other energies differed by a mean 0.018 eV (under 2%), and by at most 0.05 eV but for two reaction energies (0.13 and 0.28 eV), whose searches probably found different products. The other 2 weren't compared. RPBE has no dispersion term, so can put a state that dispersion binds, as it does a large adsorbed molecule, far too high. The methods' agreement is therefore also counted without it. A value “on a cluster” is a hybrid's on the slab, corrected to the named method on a cluster that is cut from it, and so isn't independent of that hybrid's."], "members": [{"member": "F", "note": "Its own record lists a doubt. It's to the lowest product found. The path's own is +0.24 eV in r²SCAN+rVV10.", "r²SCAN+rVV10": 0.18, "HSE06-D3(BJ)": 0.09, "rev-vdW-DF2": 0.13, "RPBE": 0.26}, {"member": "Cl", "note": "Its own record lists a doubt.", "r²SCAN+rVV10": 0.6, "HSE06-D3(BJ)": 0.63, "rev-vdW-DF2": 0.58, "RPBE": 0.58, "ωB97M-V on a cluster": 0.59}, {"member": "Br", "note": "Its own record lists a doubt.", "r²SCAN+rVV10": 0.78, "CCSD(T) on a cluster": 0.78, "HSE06-D3(BJ)": 0.88, "rev-vdW-DF2": 0.77, "RPBE": 0.68, "ωB97M-V on a cluster": 0.81}, {"member": "I", "note": "Its own record lists a doubt. It's to the lowest product found. The path's own is +0.85 eV in r²SCAN+rVV10.", "r²SCAN+rVV10": 0.79, "HSE06-D3(BJ)": 0.99, "rev-vdW-DF2": 0.86, "RPBE": 0.54}], "agreement": {"margin": 0.03, "all methods but RPBE and ωB97M-V on a cluster and CCSD(T) on a cluster": {"on_each_member's_sign": {"agree": 4, "disagree": 0}, "on_each_pair's_order": {"agree": 5, "disagree": 0, "too_close_to_tell": 1}}, "all methods": {"on_each_member's_sign": {"agree": 4, "disagree": 0}, "on_each_pair's_order": {"agree": 4, "disagree": 2}}, "HSE06-D3(BJ) against r²SCAN+rVV10": {"on_each_member's_sign": {"agree": 4, "disagree": 0}, "on_each_pair's_order": {"agree": 5, "disagree": 0, "too_close_to_tell": 1}, "mean_difference": 0.06, "mean_absolute_difference_as_percent_of_the_mean_size": 17.9, "mean_absolute_difference_in_changes_between_members_as_percent_of_their_mean_size": 46.8}, "rev-vdW-DF2 against r²SCAN+rVV10": {"on_each_member's_sign": {"agree": 4, "disagree": 0}, "on_each_pair's_order": {"agree": 5, "disagree": 0, "too_close_to_tell": 1}, "mean_difference": -0.0025, "mean_absolute_difference_as_percent_of_the_mean_size": 6.4, "mean_absolute_difference_in_changes_between_members_as_percent_of_their_mean_size": 18.4}, "RPBE against r²SCAN+rVV10": {"on_each_member's_sign": {"agree": 4, "disagree": 0}, "on_each_pair's_order": {"agree": 4, "disagree": 1, "too_close_to_tell": 1}, "mean_difference": -0.0725, "mean_absolute_difference_as_percent_of_the_mean_size": 19.1, "mean_absolute_difference_in_changes_between_members_as_percent_of_their_mean_size": 53.2}, "ωB97M-V on a cluster against r²SCAN+rVV10": {"on_each_member's_sign": {"agree": 2, "disagree": 0}, "on_each_pair's_order": {"agree": 1, "disagree": 0}, "mean_difference": 0.01, "mean_absolute_difference_as_percent_of_the_mean_size": 2.9, "mean_absolute_difference_in_changes_between_members_as_percent_of_their_mean_size": 22.2}}}]}